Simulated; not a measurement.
{"formula": "Cs2HgBr4", "space_group": "P2_1/c", "property": "effective masses", "method": {"name": "r²SCAN+rVV10 without spin–orbit coupling or phonons, as the bare bands' conductivity masses, averaged over each edge's carriers at 300 K", "program": "The DFT code and BoltzTraP2 26.3.1", "known_error": "In our tests against HSE06 with spin–orbit coupling, r²SCAN's mean masses were 8% off for the electrons of 12 semiconductors and 13% off for the holes of nine, which were mostly too light."}, "notes": ["A carrier's mass is the harmonic mean over directions.", "The distance to the next band is the least at one k-point, among the states within 0.1 eV of the edge.", "Spin–orbit coupling on its heavy atoms can change the masses markedly.", "The remaining notes are on the crystal's structure and ground state.", "The gap of a halide in r²SCAN+rVV10 is typically 25 to 35% too narrow, by our tests."], "values": {"electron_mass_mₑ": 0.65, "electron_masses_by_direction_mₑ": {"at 13° from the normal to the bc plane": 0.61, "along b": 0.62, "at 13° from c": 0.72}, "electron_density_of_states_mass_mₑ": 0.61, "effective_density_of_conduction_states_at_300_K_per_cm3": 1.2e+19, "conduction_bottom_at": "Γ", "distance_to_the_next_conduction_band_eV": 0.23, "hole_mass_mₑ": 2.3, "hole_masses_by_direction_mₑ": {"at 3° from a": 0.85, "along b": 11, "at 3° from the normal to the ab plane": 23}, "hole_density_of_states_mass_mₑ": 4.1, "effective_density_of_valence_states_at_300_K_per_cm3": 2.1e+20, "valence_top_at": "Γ", "distance_to_the_next_valence_band_eV": 0.0}, "structure": {"cell": {"a": 7.7, "b": 10.196, "c": 15.777, "beta": 117.7}, "sites": [["Cs", "4e", 0.055, 0.0087, 0.3284], ["Cs", "4e", 0.3788, 0.1081, 0.1105], ["Hg", "4e", 0.3313, 0.7153, 0.0723], ["Br", "4e", 0.1145, 0.6632, 0.4094], ["Br", "4e", 0.2236, 0.6927, 0.6979], ["Br", "4e", 0.3162, 0.1832, 0.8691], ["Br", "4e", 0.3269, 0.0386, 0.5851]], "relaxed_in": "r²SCAN+rVV10", "starting_structure": "a measured one from the Crystallography Open Database"}, "ground_state": {"method": "r²SCAN+rVV10", "program": "dft", "energy_above_hull_meV_per_atom": 3, "magnetic_order": "none"}, "run_times": {"this_property": ["r²SCAN+rVV10 single point with band energies, 6 runs (28 atoms, 12 k-points): from 20 s (bands at 20 k-points) to 2.7 min (bands at 320 k-points) on 16 vCPUs (AMD EPYC), summing to 8.4 min.", "BoltzTraP2, band interpolation and Boltzmann transport (28 atoms, 14 bands, 391 irreducible k-points): 10 s on 4 vCPUs (AMD EPYC).", "Together these used 2.3 vCPU-hours."]}}